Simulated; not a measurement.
{"formula": "Sc6Ni2Ge", "space_group": "Immm", "property": "optical response and colour of a metal", "method": {"name": "r²SCAN", "program": "dft", "known_error": "In our tests on 21 metals, its reflectance near 633 nm missed the measured one by 4 percentage points in the median, but by 19 to 28 in copper, TiN and AuAl₂, and in an earlier test by 38 in VN."}, "notes": ["The spectrum is that of independent particles, without local fields or spin–orbit coupling. The free electrons' damping isn't calculated, but taken as 0.1 eV. The transitions between bands are smeared by 0.1 eV, and their lifetimes, which would smooth peaks and dips, are left out.", "A reflectance is a flat surface's at normal incidence, and the colour is that of its mirror reflection in daylight. They and ε are means over polarisations. The film is free-standing and has that mean ε, and the sunlight is AM1.5G. The sphere is far smaller than the wavelength, and a value for a range is a mean over photon energy.", "The lowest plasmon is taken as the first energy at which ε₁ rises through zero with an ε₂ under 2, or under 5 if that zero is sharp. The strongest peak of energy loss can lie far higher. Over 8 eV ε₁ often grazes zero, so the plasmon can be many eV wide, and another zero could have counted. Its energy hasn't been tested against measurement."], "structure": {"cell": {"a": 8.667, "b": 8.781, "c": 9.244}, "sites": [["Sc", "8l", 0, 0.2975, 0.2309], ["Sc", "8m", 0.1997, 0, 0.1725], ["Sc", "8n", 0.2896, 0.3181, 0], ["Ni", "4g", 0, 0.1483, 0], ["Ni", "4i", 0, 0, 0.3689], ["Ge", "2b", 0, 0.5, 0.5], ["Ge", "2d", 0.5, 0, 0.5]], "relaxed_in": "r²SCAN", "starting_structure": "a calculated one from the Alexandria database"}, "values": {"unscreened_plasma_energy_of_free_electrons_eV": 1.43, "least_unscreened_plasma_energy_over_polarisations_eV": 1.32, "polarisation_of_plasmon_and_onset": "along b", "lowest_plasmon_eV": 14.13, "interband_onset_eV": null, "reflectance_percent": {"450 nm": 47, "550 nm": 51, "633 nm": 51, "650 nm": 52}, "permittivity_at_633_nm": {"ε1": 0.15, "ε2": 18}, "interband_ε2": {"0.5 eV": 69, "0.75 eV": 46, "1 eV": 36, "1.25 eV": 29, "1.5 eV": 23, "2 eV": 18, "3 eV": 13, "5 eV": 7.8}, "colour_CIELAB": {"L*": 76, "a*": 0, "b*": 3, "C*": 3}, "sunlight_absorbed_by_an_opaque_piece_percent": 45, "daylight_through_a_10_nm_film_percent": 27, "width_of_hyperbolic_range_eV": 0.0, "absorption_of_a_small_sphere_in_water_um2_per_um3": {"400 to 700 nm": 17, "700 to 1350 nm": 5.5}, "mean_interband_ε2_from_800_to_2500_nm": 38}, "ground_state": {"method": "r²SCAN", "program": "dft", "energy_above_hull_meV_per_atom": 41, "magnetic_order": "none"}, "notes_on_the_results": {"notes": ["The free electrons' plasma energy is 1.43 eV (1.5 along a, 1.5 along b and 1.3 along c). The plasmon is given for light polarised along b, where the crystal conducts best. That polarisation's ε₁ first rises through zero at 1.92 eV, but with an ε₂ of 15 that is too damped to count as a plasmon. The lowest zero that is sharp, or has little loss, is the plasmon at 14.13 eV.", "For light polarised along b, the ε₂ of the transitions between bands is already over 1 at 0.3 eV, the lowest energy that is looked at, so no onset is given. A clear window, in which it stays under 1 just above the plasmon, is looked for only where the plasmon lies under 5 eV.", "At 633 nm, by axis, ε is 1.4 + 17i along a, 0.73 + 15i along b and −1.7 + 21i along c. Depending on the polarisation, it reflects 50% along a, 48% along b and 56% along c, a contrast of 8 points.", "The absorption of a small sphere of it in water has no strong, clear peak between 0.5 and 5 eV, but rises to 68 μm² per μm³ by 5 eV. The sphere's plasmon needs ε₁ near −3.5 and a small ε₂.", "From 0.92 eV to 3.53 eV, ε₁ is negative for one polarisation and positive for another, and that is the widest of several such stretches. But to count as hyperbolic it has to be larger in size than ε₂ in both, and no such range is 0.05 eV wide. Within that stretch it comes nearest at 1.76 eV, where ε is 5.0 + 20i along a, −1.3 + 18i along b and −3.4 + 23i along c."]}, "run_times": {"this_property": ["r²SCAN single point with independent-particle optics (18 atoms, 192 k-points, 48-point k-mesh for the optics, 299 bands, k·p interpolation between the k-points): 55 s on 16 vCPUs (AMD EPYC)."]}}